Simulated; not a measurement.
{"material": "amorphous SiO₂/largely crystalline HfO₂ with an oxide layer of 50% Ba and 50% Nd", "family": "dipole layers between amorphous silica and largely crystalline hafnia", "design": {"dopant": "Ba", "codopant": "Nd", "share": 50}, "added_cations_1e14_per_cm2": {"Ba": 3.63, "Nd": 3.63}, "method": "Learned potentials made this structure. NEP89 quenched the two films, and PET-MAD relaxed them, and then, with every mass set to 25 u, melted the middle of the stack at 5000 K, held it at 3200 K for 4.5 ps, cooled it to 1400 K in 9 ps and then to 100 K, and relaxed it. r²SCAN in our DFT code at 500 eV (PAW, Γ point, dipole correction) then relaxed it for up to 12 steps, towards 0.12 eV/Å. Atoms tagged 0 stayed where the potentials put them, and those tagged 2 moved as one body. The undoped stacks' and crystalline oxides' values were calculated beforehand in our DFT code, with the same PAW files. A threshold shift is the vacuum step of a blank, which is the same stack with a layer of HfO₂, less this stack's. The learned potential is poor for open 4f shells, so it melted La in place of Nd, and only the DFT relaxation tells the two apart. There Nd is trivalent, with its 4f electrons held in the core, so their levels are left out of the gap.", "check_against_measurements": "This method missed its check: for six elements, differences between mean shifts were 0.32 V off, where 0.25 was allowed and predicting no change gives 0.44. That supports a large change's direction, and not its size. The other quantities are unchecked. No measured shift was compared for Ba. No measured shift was compared for Nd.", "limits": "There is no silicon channel, gate metal or fixed charge, and the layer was put at the interface by hand. The potentials have no explicit long-range electrostatics. PET-MAD's energies favour large dipoles more than r²SCAN's do, so it probably exaggerates differences between layers. The slab's free faces can set its gap. The melt's height is fixed by an assumed volume for each oxide, which the added thickness mostly repeats.", "note": "This is one small glass. Its step scatters from glass to glass by 0.6 to 1.2 V, depending on the layer, so only the mean of many is a prediction. A state's shares are as our DFT code divides it among the atoms, and another division would give other shares.", "caution": "Some of these results are doubtful; see the notes after them.", "zero_of_the_shifts": "The blank only adds HfO₂ to HfO₂, which should shift nothing, yet its vacuum step lies 0.26 ± 0.05 V from that of the stack with no layer, for an unknown cause. So the zero of these shifts is unsure by about that much, and those from the blank were mostly more negative than the measured ones.", "threshold_shift_of_all_cells_V": {"mean": -1.04, "standard_error": 0.076, "cells": 128, "mean_from_the_stack_with_no_layer": -0.775}, "r2SCAN": {"vacuum_step_hafnia_less_silica_eV": -1.261, "slab_gap_eV": 3.353, "highest_filled_state_shares": {"O": 0.96, "Si": 0.0, "Hf": 0.02, "Ba": 0.01, "Nd": 0.01}, "lowest_empty_state_shares": {"O": 0.41, "Si": 0.0, "Hf": 0.56, "Ba": 0.0, "Nd": 0.03}, "threshold_shift_V": 0.487, "largest_force_left_eV_per_angstrom": 0.089, "dopants": {"Ba": {"effective_coordination_number": 6.38, "oxygen_bond_angstrom": 2.787, "share_of_its_oxygens_on_Si": 0.37, "share_of_its_oxygens_on_Hf": 0.85}, "Nd": {"effective_coordination_number": 5.13, "oxygen_bond_angstrom": 2.362, "share_of_its_oxygens_on_Si": 0.5, "share_of_its_oxygens_on_Hf": 0.73}}, "Si_O_Si_bridges": 42, "oxygens_on_one_Si": 12, "O_O_bonds": 0}, "structure_from_the_learned_potentials": {"cell_angstrom": [10.5, 10.5, 30.0], "elements": "O O O O O O Si O O O O Si O Si O O O O O O Si Si O O O Si O O Si Si O O Si O O O Si Si O O O Si O Si O Si O O O O O Si Si Si O O Si Si O Si O Si O Si O O O Si O O O Si O O O Hf O O O Hf Hf Hf O O O Hf Hf O O O O O O O O O O O Hf O O Hf O Hf O Hf O O Hf Hf O O Hf O O Hf Hf Hf O O O O O Hf Hf Hf O O O O O O Hf O O O Hf Hf O O Hf Hf O O Ba O O Ba O O O Nd Nd O O Ba Nd Ba O O O Nd", "tags": "100011010110110101000100011010111101001101001011100110001101101100100010121122221211212212122221111112212112212121122112222121111212211211122212111111111111111111", "positions_angstrom": [[3.182, 1.48, 14.921], [0.661, 9.747, 8.447], [6.392, 0.08, 6.183], [7.056, 6.276, 8.072], [9.549, 1.313, 12.171], [6.714, 4.243, 9.948], [3.548, 4.322, 8.694], [1.493, 10.314, 12.824], [1.014, 5.761, 5.824], [1.829, 8.967, 10.629], [6.686, 7.236, 16.761], [2.032, 4.522, 6.123], [4.757, 6.546, 12.143], [7.398, 8.96, 9.974], [0.21, 8.219, 6.329], [8.76, 1.998, 9.71], [8.786, 9.761, 7.172], [3.76, 5.301, 9.967], [6.623, 9.384, 8.597], [3.448, 2.837, 9.342], [7.683, 5.137, 9.003], [5.296, 8.075, 12.182], [4.848, 4.446, 7.725], [6.923, 8.059, 6.247], [3.56, 4.6, 5.472], [9.788, 6.87, 9.641], [5.141, 3.934, 11.905], [0.083, 6.417, 8.236], [1.585, 10.229, 9.675], [8.781, 2.547, 8.197], [8.8, 8.196, 9.58], [2.79, 4.854, 12.433], [5.986, 5.737, 16.82], [3.882, 9.018, 12.288], [0.452, 0.403, 6.069], [1.188, 2.316, 13.143], [10.4, 6.648, 6.626], [6.131, 1.59, 6.75], [0.518, 1.811, 15.625], [1.566, 7.728, 12.915], [1.228, 3.154, 5.674], [1.8, 2.262, 14.717], [7.602, 1.926, 7.309], [0.953, 1.858, 6.636], [0.265, 6.882, 10.906], [5.069, 4.354, 6.118], [8.735, 5.728, 10.042], [6.231, 8.24, 10.843], [7.713, 4.461, 12.527], [2.431, 1.623, 7.245], [10.278, 2.245, 7.69], [0.692, 1.092, 12.172], [8.314, 1.278, 11.068], [3.51, 1.493, 8.437], [5.62, 2.829, 5.798], [5.017, 1.381, 7.903], [0.028, 7.036, 12.52], [6.706, 3.772, 11.523], [8.871, 6.285, 6.139], [4.077, 5.143, 11.576], [0.989, 0.97, 10.571], [7.275, 6.494, 6.481], [9.35, 8.022, 12.914], [2.25, 8.998, 12.182], [2.263, 4.556, 7.735], [8.531, 4.134, 8.065], [7.842, 10.269, 10.835], [10.399, 9.663, 7.002], [6.222, 5.468, 5.726], [3.064, 0.186, 9.246], [4.391, 5.715, 16.353], [7.186, 9.444, 7.062], [6.185, 4.93, 18.279], [3.845, 10.134, 24.516], [4.134, 8.975, 20.723], [9.53, 4.242, 20.553], [9.081, 2.487, 22.515], [7.341, 7.694, 24.471], [7.347, 10.137, 24.519], [5.592, 3.735, 24.099], [5.46, 7.375, 20.356], [7.344, 1.076, 22.994], [0.278, 1.234, 20.875], [10.44, 9.015, 20.542], [3.842, 2.441, 24.466], [2.992, 6.912, 17.406], [3.847, 6.321, 22.993], [9.094, 10.457, 22.705], [0.292, 5.932, 20.892], [3.841, 4.884, 24.524], [1.6, 7.266, 16.106], [2.087, 2.481, 22.513], [0.347, 4.881, 24.528], [9.089, 7.735, 22.513], [5.596, 10.458, 22.701], [4.756, 7.226, 18.526], [6.924, 4.708, 15.97], [6.554, 8.855, 19.49], [2.136, 1.882, 20.0], [7.085, 6.209, 20.842], [9.542, 4.297, 16.166], [5.596, 8.986, 24.091], [5.59, 2.484, 22.51], [7.992, 3.775, 17.624], [7.342, 4.886, 24.528], [9.252, 0.115, 20.293], [2.077, 10.4, 19.404], [0.337, 2.439, 24.469], [9.091, 3.736, 24.103], [5.446, 0.004, 20.273], [5.596, 5.205, 22.709], [3.948, 1.232, 20.897], [7.344, 6.324, 22.998], [3.911, 6.052, 20.885], [2.048, 7.345, 19.242], [2.098, 8.983, 24.091], [0.348, 6.318, 22.996], [5.532, 8.994, 17.491], [7.836, 3.417, 19.914], [2.103, 7.73, 22.506], [7.336, 2.443, 24.471], [3.851, 7.692, 24.464], [9.095, 5.209, 22.716], [2.11, 5.222, 19.99], [3.844, 1.072, 22.991], [0.583, 3.426, 17.189], [6.662, 9.968, 16.132], [7.319, 0.7, 20.879], [8.932, 10.21, 18.454], [0.352, 7.689, 24.463], [6.139, 8.587, 13.446], [2.095, 5.203, 22.706], [9.095, 8.988, 24.096], [0.832, 3.557, 20.089], [3.756, 8.742, 16.714], [0.345, 10.13, 24.522], [8.309, 0.736, 16.624], [1.986, 8.848, 20.53], [3.42, 3.61, 19.873], [2.092, 10.455, 22.702], [0.343, 1.071, 22.996], [2.093, 3.735, 24.099], [1.979, 2.127, 18.013], [5.596, 7.734, 22.506], [9.085, 7.451, 18.939], [1.966, 5.056, 17.994], [6.906, 2.129, 17.403], [4.355, 2.773, 17.083], [8.0, 1.67, 14.86], [7.037, 2.116, 11.655], [9.353, 9.616, 15.851], [2.246, 5.824, 14.363], [8.08, 8.165, 14.812], [9.483, 4.923, 18.69], [0.053, 5.691, 13.414], [5.668, 0.698, 13.953], [9.114, 3.535, 14.063], [1.392, 10.065, 16.72], [1.911, 3.758, 15.418], [9.502, 2.265, 17.741], [5.026, 0.266, 18.4], [5.692, 3.977, 20.482]]}, "structure_after_r2SCAN": {"cell_angstrom": [10.5, 10.5, 30.0], "elements": "O O O O O O Si O O O O Si O Si O O O O O O Si Si O O O Si O O Si Si O O Si O O O Si Si O O O Si O Si O Si O O O O O Si Si Si O O Si Si O Si O Si O Si O O O Si O O O Si O O O Hf O O O Hf Hf Hf O O O Hf Hf O O O O O O O O O O O Hf O O Hf O Hf O Hf O O Hf Hf O O Hf O O Hf Hf Hf O O O O O Hf Hf Hf O O O O O O Hf O O O Hf Hf O O Hf Hf O O Ba O O Ba O O O Nd Nd O O Ba Nd Ba O O O Nd", "tags": "100011010110110101000100011010111101001101001011100110001101101100100010121122221211212212122221111112212112212121122112222121111212211211122212111111111111111111", "positions_angstrom": [[3.08, 1.42, 14.794], [0.661, 9.747, 8.447], [6.392, 0.08, 6.183], [7.056, 6.276, 8.072], [9.496, 1.258, 12.14], [6.701, 4.233, 9.922], [3.548, 4.322, 8.694], [1.4, 10.254, 12.791], [1.014, 5.761, 5.824], [1.803, 8.929, 10.6], [6.544, 7.119, 16.578], [2.032, 4.522, 6.123], [4.678, 6.513, 12.162], [7.361, 8.917, 9.975], [0.21, 8.219, 6.329], [8.743, 1.959, 9.695], [8.786, 9.761, 7.172], [3.772, 5.324, 9.938], [6.623, 9.384, 8.597], [3.448, 2.837, 9.342], [7.683, 5.137, 9.003], [5.226, 8.038, 12.14], [4.848, 4.446, 7.725], [6.923, 8.059, 6.247], [3.56, 4.6, 5.472], [9.781, 6.855, 9.644], [5.131, 3.92, 11.878], [0.083, 6.417, 8.236], [1.59, 10.207, 9.666], [8.781, 2.547, 8.197], [8.775, 8.172, 9.586], [2.744, 4.747, 12.336], [5.791, 5.638, 16.641], [3.817, 8.98, 12.257], [0.452, 0.403, 6.069], [1.147, 2.308, 13.011], [10.4, 6.648, 6.626], [6.131, 1.59, 6.75], [0.388, 1.81, 15.419], [1.52, 7.665, 12.904], [1.228, 3.154, 5.674], [1.727, 2.246, 14.59], [7.602, 1.926, 7.309], [0.953, 1.858, 6.636], [0.264, 6.841, 10.897], [5.069, 4.354, 6.118], [8.73, 5.713, 10.047], [6.17, 8.177, 10.799], [7.73, 4.406, 12.472], [2.431, 1.623, 7.245], [10.278, 2.245, 7.69], [0.638, 1.046, 12.117], [8.26, 1.238, 11.04], [3.51, 1.493, 8.437], [5.62, 2.829, 5.798], [5.017, 1.381, 7.903], [-0.006, 6.926, 12.514], [6.691, 3.745, 11.491], [8.871, 6.285, 6.139], [4.045, 5.104, 11.544], [0.958, 0.941, 10.531], [7.275, 6.494, 6.481], [9.271, 7.848, 12.907], [2.184, 8.94, 12.163], [2.263, 4.556, 7.735], [8.531, 4.134, 8.065], [7.781, 10.225, 10.849], [10.399, 9.663, 7.002], [6.222, 5.468, 5.726], [3.064, 0.186, 9.246], [4.202, 5.652, 16.128], [7.186, 9.444, 7.062], [5.933, 4.811, 18.102], [3.615, 9.948, 24.312], [3.912, 8.817, 20.54], [9.307, 4.04, 20.341], [8.852, 2.302, 22.311], [7.112, 7.508, 24.267], [7.117, 9.951, 24.315], [5.363, 3.549, 23.895], [5.235, 7.241, 20.156], [7.114, 0.891, 22.79], [0.062, 1.112, 20.667], [10.228, 8.898, 20.384], [3.613, 2.255, 24.262], [2.802, 6.834, 17.254], [3.618, 6.136, 22.789], [8.865, 10.272, 22.501], [0.081, 5.725, 20.707], [3.612, 4.699, 24.32], [1.454, 7.183, 15.936], [1.858, 2.295, 22.31], [0.118, 4.695, 24.325], [8.86, 7.549, 22.309], [5.367, 10.272, 22.498], [4.582, 7.126, 18.309], [6.722, 4.598, 15.808], [6.355, 8.714, 19.339], [1.93, 1.718, 19.762], [6.831, 6.026, 20.652], [9.4, 4.208, 16.027], [5.367, 8.8, 23.887], [5.36, 2.299, 22.307], [7.773, 3.657, 17.421], [7.113, 4.7, 24.324], [9.025, -0.008, 20.108], [1.859, 10.234, 19.186], [0.108, 2.253, 24.265], [8.862, 3.55, 23.899], [5.228, -0.141, 20.078], [5.366, 5.02, 22.505], [3.707, 1.049, 20.704], [7.114, 6.139, 22.795], [3.719, 5.871, 20.679], [1.846, 7.202, 19.093], [1.868, 8.797, 23.888], [0.118, 6.133, 22.792], [5.381, 8.889, 17.292], [7.589, 3.259, 19.748], [1.874, 7.544, 22.303], [7.107, 2.257, 24.268], [3.622, 7.506, 24.26], [8.866, 5.023, 22.512], [1.911, 5.063, 19.803], [3.614, 0.886, 22.787], [0.424, 3.343, 17.068], [6.552, 9.859, 15.96], [7.093, 0.546, 20.696], [8.686, 10.074, 18.291], [0.123, 7.504, 24.259], [6.077, 8.576, 13.38], [1.866, 5.017, 22.502], [8.865, 8.802, 23.892], [0.616, 3.4, 19.726], [3.622, 8.636, 16.502], [0.116, 9.944, 24.318], [8.171, 0.654, 16.461], [1.767, 8.72, 20.358], [3.23, 3.448, 19.698], [1.863, 10.269, 22.499], [0.114, 0.885, 22.792], [1.864, 3.549, 23.895], [1.82, 1.973, 17.787], [5.367, 7.548, 22.303], [8.851, 7.317, 18.85], [1.821, 4.939, 17.814], [6.708, 2.01, 17.23], [4.173, 2.742, 16.936], [7.895, 1.663, 14.74], [6.979, 2.08, 11.596], [9.251, 9.604, 15.67], [2.233, 5.736, 14.252], [7.93, 8.115, 14.722], [9.206, 4.82, 18.542], [0.085, 5.552, 13.35], [5.584, 0.708, 13.833], [9.145, 3.42, 13.939], [1.277, 9.975, 16.434], [1.855, 3.724, 15.301], [9.322, 2.166, 17.575], [4.836, 0.127, 18.21], [5.467, 3.898, 20.32]]}, "notes_on_the_results": {"known_limit": "Where our DFT code holds a lanthanide's 4f shell in the core, it uses pslibrary's PAW files with an added f projector. That projector was set by agreement with VASP, so a repeat in VASP isn't wholly independent. "}, "run_times": ["melt and quench of 2 cells with the learned potential PET-MAD, 64 runs (162 atoms): 2,136 to 4,537 s each on 4 vCPUs (AMD EPYC, Intel Xeon).", "r²SCAN relaxation in our DFT code, 128 runs (162 atoms): 134 to 1,223 s each on 16 vCPUs (AMD EPYC, Intel Xeon).", "HSE06 single point in our DFT code, 4 runs (162 atoms): 414 to 756 s each on 16 vCPUs (AMD EPYC, Intel Xeon)."]}